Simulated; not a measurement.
{"series": "The residual resistivity of WC (WC type) with H on sites of C", "what_changes": "their number", "about": "These values are gathered from the members' own records, and the series may have further members that aren't given here. A pair of members is compared in the methods that have both. The methods disagree on it if two put it in opposite orders, each by more than any stated margin, and it's otherwise too close to tell if one is within that margin. Signs are counted likewise. A percentage is null where the mean size is within the margin. Agreement between methods doesn't show that they're right.", "quantities": [{"quantity": "the residual resistivity, in µΩ·cm", "methods_and_checks": ["The Kubo–Greenwood formula on plane-wave DFT in VASP, with our own extrapolation from an added scattering rate η to none, in three random supercells of about 200 sites, with their atoms at rest after relaxations by a learned potential and then PBEsol. The cells' scatter leaves a value unsure by several per cent or more, in all the methods alike, so close members' order is unsure. We didn't calculate whether a crystal would hold so much disorder. We compared about 680 of our results with about 3 defects for each 100 sites, in PBEsol, with the dilute limit by another method and program, which they needn't match exactly. In hosts with ample carriers, about 530 defects with no spin gave a median of 0.99 times that limit, with four fifths between 0.78 and 1.22 times, and all between 0.3 and 2.5. Another 70 weak scatterers, whose limit is under 5 µΩ·cm, gave 0.8 to 2.3 times, and 34 that were run with spin 0.2 to 1.9. In semimetals and other hosts with few carriers, 46 gave 0.1 to 3.3 times. That leaves out the cases that we call unresolved and ten whose guests lay in another place, and no larger amount was compared. The functionals share these errors, so their spread is no bound on them. This method narrowly passed its lab check on crystals. r²SCAN (or PBEsol, for three with moments) was off by a factor of 1.32 on average, where our limit for passing is 1.35, against the measured residual resistivities of 21 crystals with 2 to 26% of vacancies or solutes. It gave 0.6 to 1.3 times the measured value, but 3.5 times for one nitride whose perfect crystal is unstable. It put in the right order all ten pairs that differ only in amount, and whose measured values differ by over 20%. None had interstitials or exchanged atoms, and none was of NiAl, TiN, Ru, Mo, Rh or Ir."], "members": [{"member": "2.9 for each 100 of all its sites, which is 6% of its C sites", "note": "In r²SCAN, PBEsol and LDA a higher range of η moves the value by over 20%.", "r²SCAN": 65.8, "PBEsol": 71.1, "LDA": 67.8}, {"member": "5.9 for each 100 of all its sites, which is 12% of its C sites", "note": "In r²SCAN, PBEsol and LDA a higher range of η moves the value by over 20%.", "r²SCAN": 112.0, "PBEsol": 115.0, "LDA": 111.0}, {"member": "11.8 for each 100 of all its sites, which is 24% of its C sites", "note": "A relaxation stopped early, with forces of up to 0.12 eV/Å and pressures of up to 0.1 GPa.", "r²SCAN": 164.0, "PBEsol": 159.0, "LDA": 155.0}], "agreement": {"margin": 2.0, "all methods": {"on_each_member's_sign": {"agree": 3, "disagree": 0}, "on_each_pair's_order": {"agree": 3, "disagree": 0}}, "PBEsol against r²SCAN": {"on_each_member's_sign": {"agree": 3, "disagree": 0}, "on_each_pair's_order": {"agree": 3, "disagree": 0}, "mean_difference": 1.1, "mean_absolute_difference_as_percent_of_the_mean_size": 3.9, "mean_absolute_difference_in_changes_between_members_as_percent_of_their_mean_size": 10.5}, "LDA against r²SCAN": {"on_each_member's_sign": {"agree": 3, "disagree": 0}, "on_each_pair's_order": {"agree": 3, "disagree": 0}, "mean_difference": -2.67, "mean_absolute_difference_as_percent_of_the_mean_size": 3.5, "mean_absolute_difference_in_changes_between_members_as_percent_of_their_mean_size": 11.2}}}]}